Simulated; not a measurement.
{"formula": "Ag2GaBSe4", "space_group": "I-4", "property": "second-order optical susceptibility", "method": {"name": "r²SCAN perturbation theory to third order, for the electrons at low frequency with the ions held", "program": "The DFT code, with our own scripts for the figures over directions", "known_error": "In our tests on CdTe, ZnGeP₂, GaAs and ZnO, whose gaps in r²SCAN are under 1.5 eV, the largest entries were 1.2, 1.2, 1.35 and 3.2 times those measured with infrared light (ZnO's by Zu et al., arXiv:2304.14532), and a smaller entry was far rougher."}, "notes": ["The response has local fields but no excitons, and keeps r²SCAN's own gap, which is about 1.4 eV on its k-mesh, though a mesh can miss the band edges.", "d is half of χ⁽²⁾, in Voigt's notation with x, y and z along a, b and c. Symmetry, and Kleinman's at low frequency, gives the entries that aren't listed, and all change sign in the inverted crystal.", "A powder's d is Kurtz and Perry's root mean square over orientations, which ignores phase matching. The largest d is a size, without its sign.", "The remaining notes are on the crystal's structure and ground state.", "r²SCAN puts Cu's and Ag's filled d levels too high, so such a compound's gap is typically 0.6 to 1.1 eV too narrow, and can close."], "values": {"powder_d_pm_per_V": 40.6, "largest_d_with_pump_and_harmonic_polarised_alike_pm_per_V": 55.4, "light_polarised_for_that_d": "at θ = 55° from z and φ = −23° from x", "d_pm_per_V": {"d14": 34.1, "d31": -33.8}, "refractive_indices_for_light_polarised": {"across c": 2.844, "along c": 2.777}, "miller_ratio_pm_per_V": 0.12}, "structure": {"cell": {"a": 5.883, "c": 10.154}, "sites": [["Ag", "2a", 0, 0, 0], ["Ag", "2c", 0, 0.5, 0.25], ["Ga", "2b", 0, 0, 0.5], ["B", "2d", 0, 0.5, 0.75], ["Se", "8g", 0.1935, 0.2786, 0.6366]], "relaxed_in": "r²SCAN", "starting_structure": "a calculated one from the Alexandria database"}, "ground_state": {"method": "r²SCAN", "program": "dft", "energy_above_hull_meV_per_atom": 29, "magnetic_order": "none"}, "notes_on_the_results": {"notes": ["Miller's ratio is the powder's d over the cube of the mean linear susceptibility. The run bounds its own numerical error at 0.03 pm/V in an entry of d."]}, "run_times": {"this_property": ["r²SCAN DFPT Raman tensors and χ⁽²⁾ with their ground state (8 atoms, 4×4×4 k-mesh, 8×8×8 k-mesh for the density and further k-points of its own for the field's response): 4.4 min on 16 vCPUs (AMD EPYC)."]}}